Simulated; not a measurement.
{"formula": "La16Ni8O33", "space_group": "I-4", "property": "relaxed structure and formation energy", "method": {"name": "r²SCAN+U (U = 2.4 eV on Ni)", "program": "dft", "known_error": "On oxides and halides with a U in our tests, it missed measured formation enthalpies by 0.03 eV per atom and volumes by 1% on average. Its competing phases and elements may have used any of our builds. Put on one zero, their energies agreed within 0.13 meV per atom in nine of ten, but about one magnetic run in fifty ended in another state."}, "notes": ["The hull is built from a list of measured and predicted phases of these elements, in the same method. Most of those were relaxed by a learned potential and then loosely by DFT, which in a few left the potential's cell as it was.", "The energies of the metals with a U, and of O₂, F₂ and Cl₂, each have a shift that is fitted to measured formation enthalpies.", "The states at the Fermi level are averaged over about 0.1 eV.", "A label such as La1 counts that element's sites, in the structure's order.", "The formation energy is relative to double hcp La, Ni's fitted energy and O₂'s fitted energy.", "r²SCAN+U can choose the wrong magnetic order, or give one to a crystal that really has none."], "caution": "Some of these results are doubtful; see the notes after them.", "values": {"formation_energy_eV_per_atom": -2.996, "energy_above_hull_meV_per_atom": 15, "band_gap_eV": 0.0, "states_at_fermi_level_per_eV_per_atom": 0.04, "unenhanced_sommerfeld_coefficient_mJ_per_K2_per_mol_of_atoms": 0.1, "density_g_per_cm3": 6.99, "volume_Å3_per_atom": 13.41, "magnetic_order": "ferromagnetic", "kind_of_order_is_decided_in_this_method": false, "net_moment_μB_per_formula_unit": 14.0, "dimensions_of_bonding": 3, "is_polar": false, "nearest_neighbours_Å": {"Ni–O": 1.94, "La–O": 2.33}, "neighbours": {"La1 and La3": "9 O at 2.35 to 2.98 Å", "La2 and La4": "9 O at 2.33 to 3.13 Å [more O from 3.25 Å]", "Ni1 and Ni2": "6 O at 1.94 to 2.28 Å [NiO₆ octahedron, uneven bonds, angles 85 to 98°]", "O1": "4 La at 2.33 Å", "O2, O3, O5, O10 and O11": "2 Ni at 1.94 to 1.97 Å (168 to 176° apart) and 4 La at 2.51 to 2.77 Å", "O4": "2 Ni at 1.95 Å (162° apart) and 4 La (2 at 2.46 and 2 at 2.81 Å)", "O6": "1 Ni at 2.17 Å and 4 La (3 at 2.35 to 2.57 and 1 at 2.89 Å)", "O7 and O8": "1 Ni at 2.17 to 2.28 Å and 5 La (3 at 2.37 to 2.62 and 2 at 2.98 to 3.10 Å)", "O9": "1 Ni at 2.25 Å and 5 La at 2.33 to 3.13 Å"}, "shortest_distances_of_other_pairs_Å": {"La–Ni": 3.22, "La–La": 3.5, "Ni–Ni": 3.85}, "lowest_mixture_of_other_formulas": [{"formula": "La2O3", "space_group": "P-3m1", "share_of_atoms": 0.526, "formation_energy_eV_per_atom": -3.771, "structure_is_from": "the Materials Project"}, {"formula": "La4Ni3O10", "space_group": "Cmce", "share_of_atoms": 0.298, "formation_energy_eV_per_atom": -2.717, "structure_is_from": "the Materials Project"}, {"formula": "NiO", "space_group": "Fm-3m", "share_of_atoms": 0.175, "formation_energy_eV_per_atom": -1.234, "structure_is_from": "the Materials Project"}], "energy_above_that_mixture_meV_per_atom": 15}, "structure": {"cell": {"a": 7.789, "c": 25.208}, "sites": [["La", "8g", 0.0022, 0.2552, 0.4446], ["La", "8g", 0.0096, 0.2442, 0.3057], ["La", "8g", 0.0066, 0.2509, 0.8067], ["La", "8g", 0.0139, 0.7554, 0.947], ["Ni", "8g", 0.0007, 0.747, 0.1255], ["Ni", "8g", 0.0018, 0.2507, 0.6236], ["O", "2a", 0, 0, 0], ["O", "4e", 0, 0, 0.1206], ["O", "4e", 0, 0, 0.3719], ["O", "4f", 0, 0.5, 0.1373], ["O", "4f", 0, 0.5, 0.6261], ["O", "8g", 0.0201, 0.3071, 0.0412], ["O", "8g", 0.0345, 0.2452, 0.538], ["O", "8g", 0.0306, 0.7467, 0.7135], ["O", "8g", 0.0313, 0.7651, 0.214], ["O", "8g", 0.2453, 0.2516, 0.8818], ["O", "8g", 0.2496, 0.25, 0.1328]], "relaxed_in": "r²SCAN+U (U = 2.4 eV on Ni)", "before_relaxation": {"source": "a calculated one from the Materials Project", "space_group": "I-4", "cell": {"a": 7.761, "c": 25.401}, "sites": [["La", "8g", 0.001, 0.2568, 0.4447], ["La", "8g", 0.0068, 0.2454, 0.3061], ["La", "8g", 0.0067, 0.2503, 0.8068], ["La", "8g", 0.0099, 0.7523, 0.9471], ["Ni", "8g", 0.0004, 0.748, 0.1258], ["Ni", "8g", 0.001, 0.2506, 0.6241], ["O", "2a", 0, 0, 0], ["O", "4e", 0, 0, 0.1214], ["O", "4e", 0, 0, 0.3724], ["O", "4f", 0, 0.5, 0.1358], ["O", "4f", 0, 0.5, 0.6275], ["O", "8g", 0.0136, 0.3067, 0.0403], ["O", "8g", 0.0235, 0.2499, 0.5375], ["O", "8g", 0.0228, 0.7493, 0.7142], ["O", "8g", 0.0236, 0.761, 0.2142], ["O", "8g", 0.2472, 0.251, 0.8793], ["O", "8g", 0.2496, 0.2497, 0.13]]}}, "notes_on_the_results": {"notes": ["DFT reaches this structure both by itself and after a learned potential has taken the relaxation's first steps. No distortion of lower symmetry was looked for, except any that an order of spins or orbitals brings, so the crystal may be unstable against one.", "Another state ties with parallel spins, which are shown by convention.", "Through its 9 O, La1 shares faces with 4 La and 4 Ni, edges with 5 La, and corners with 7 La and 1 Ni. Through their 9 O, La2 and La3 each share faces with 5 La and 4 Ni, edges with 4 La, and corners with 8 La and 1 Ni. Through its 9 O, La4 shares faces with 3 La and 3 Ni, edges with 6 La and 1 Ni, and corners with 7 La and 1 Ni. Through its 6 O, Ni1 shares faces with 7 La, an edge with 1 La, and corners with 2 La and 4 Ni (Ni–O–Ni 162 to 173°). Through its 6 O, Ni2 shares faces with 8 La, and corners with 2 La and 4 Ni (Ni–O–Ni 168 to 176°).", "No other structure of this formula was found to lie lower.", "The magnetic order is undecided, since the lowest states are too close to rank with confidence.", "Occupations of the d shells' natural orbitals, out of 1 for each spin, with U = 2.4 eV on Ni: Ni1, majority 1.00, 0.99 × 3, 0.92 and minority 0.99 × 3, 0.19, 0.16; Ni2, majority 1.00, 0.99 × 3, 0.91 and minority 0.99 × 3, 0.20, 0.16.", "The electrons with a U may settle in several states, and this is the lowest that a search found in this cell.", "Its Fermi level lies about 1.2 eV below a gap of about 1.0 eV, with 2 holes between them for every 57 atoms.", "The crystal comes out as a metal with its U, which suits insulators: a U favours moments, and an order of charges or orbitals that would open a gap can be missed."]}, "run_times": {"relaxation_and_ground_state": ["The learned potential PET-OMat, first guess at the structure, which DFT may not use (57 atoms): 14 s on 4 vCPUs (Intel Xeon).", "r²SCAN+U single point, 3 runs (57 atoms, spin-polarised): from 67 s (16 k-points) to 7.6 min (72 k-points) on 4 vCPUs, summing to 10 min.", "r²SCAN+U single point (57 atoms, 16 k-points, spin-polarised): 23 s on 16 vCPUs (AMD EPYC).", "r²SCAN+U single point (57 atoms, 147 k-points, spin-polarised): 9 s on one H100 GPU.", "r²SCAN+U search for the lowest filling of the orbitals, 2 runs (57 atoms, 9 k-points, spin-polarised, light settings): 5.1 to 6.1 min each on 4 vCPUs.", "r²SCAN+U relaxation, 2 runs (57 atoms, spin-polarised): 78 s (3×3×3 k-mesh, 5 steps) and 3.4 min (75 k-points, 6 steps) on 16 vCPUs.", "r²SCAN+U single point, 55 runs: from 19 s (57 atoms, 36 k-points, light settings) to 10 min (57 atoms, 144 k-points, spin-polarised) on 16 vCPUs (AMD EPYC), summing to 2.2 h.", "r²SCAN+U single point, 2 runs (57 atoms, 9 k-points, spin-polarised, light settings): 70 s to 4.8 min each on 4 vCPUs.", "r²SCAN+U relaxation, 4 runs (57 atoms, 75 k-points, spin-polarised): from 12 min to 18 min (both of those: 9 steps) on 16 vCPUs, summing to 55 min.", "r²SCAN+U single point with band energies, 2 runs (57 atoms, 147 k-points, spin-polarised): 10 s (bands at 24 k-points) and 12 s (bands at 49 k-points) on one H100 GPU.", "Together these used 53 vCPU-hours and 31 s of an H100."]}}